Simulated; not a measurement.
{"formula": "CaIr6Ga12", "space_group": "R-3m", "property": "orbital make-up of the electronic states", "method": {"name": "r²SCAN, with Löwdin's projections of the states", "program": "our DFT code", "known_error": "In our tests on 61 crystals, our DFT code and VASP agreed within 0.05 eV on a centre and 1 point on a share nine times in ten, but another choice of orbitals often changes a share by 10 to 60% of itself, and typically moves a centre by 0.1 eV, or by 0.3 for an early metal's d and 0.7 for a metal's p."}, "notes": ["Our DFT code projects the states on free atoms' orbitals, made orthogonal by Löwdin's method, and our own script averages over energy, so counts and shares are approximate.", "A shell's centre is the mean energy of the middle 80% of its filled states, over all its element's atoms, and its marks are the means around their 10% and 90% points. Its count includes its share of the bonds, so a formally empty shell has one too.", "Energies are from the Fermi level, and states are counted down to −12 eV, or −17 for Ga 4s and Ga 4p. A shell may have gaps between its marks, so its centre is a mean and needn't be a level. Weight in a distant band can pull a mark far out, and the centre too.", "Densities of states are of both spins, and are converged to about 5%, except beside narrow peaks and in dips. Those at the Fermi level are averaged over about 0.1 eV, so beside a steep edge they take in its tail.", "The rest of the states lies in shells that aren't named, such as most elements' outer s, or in no orbital, as between the atoms. Most metals' empty p shells aren't projected on, so their neighbours' counts and shares take in part of that weight.", "The empty d shell of Ca is projected on for the shares, and not for the counts.", "The d shell of Ca is wide enough to take in part of the neighbours' states, so its weight at the Fermi level can be too high.", "These states are calculated without spin–orbit coupling, which would split Ir 5d."], "values": {"filled_shells": {"Ir 5d": {"electrons_per_atom": 8.1, "centre_eV": -2.71, "lower_mark_eV": -5.2, "upper_mark_eV": -1.0}, "Ga 4s": {"electrons_per_atom": 1.1, "centre_eV": -6.75, "lower_mark_eV": -10.0, "upper_mark_eV": -2.3}, "Ga 4p": {"electrons_per_atom": 2.1, "centre_eV": -3.88, "lower_mark_eV": -8.5, "upper_mark_eV": -0.6}}, "states_at_the_fermi_level_per_eV_per_atom": 0.3, "mean_states_per_eV_per_atom_in_ranges_from_the_fermi_level": {"−1.5 to 0 eV": 0.58, "−0.3 to 0 eV": 0.41, "0 to 0.3 eV": 0.23, "0 to 1.5 eV": 0.21}, "shares_at_the_fermi_level_percent": {"Ga 4p": 51, "Ir 5d": 31, "Ga 4s": 8, "Ca 3d": 3, "the rest": 7}, "states_at_the_fermi_level_per_eV_per_atom_of_its_element": {"Ca 3d": 0.18, "Ir 5d": 0.29, "Ga 4s": 0.04, "Ga 4p": 0.24}}, "structure": {"cell": {"a": 11.442, "c": 8.5}, "sites": [["Ca", "3a", 0, 0, 0], ["Ir", "18h", 0.1372, 0.8628, 0.5894], ["Ga", "18g", 0.3832, 0, 0.5], ["Ga", "18h", 0.0937, 0.9063, 0.3121]], "relaxed_in": "r²SCAN", "starting_structure": "a calculated one from the Alexandria database"}, "ground_state": {"method": "r²SCAN", "program": "our DFT code", "energy_above_hull_meV_per_atom": 85, "magnetic_order": "none"}, "notes_on_the_results": {"notes": ["Within 1.5 eV of the Fermi level the density of states, per eV and atom and averaged over about 0.1 eV, is highest (0.82) at the lower end of that range. Within 1.5 eV of the Fermi level it is lowest (0.080) at +1.40 eV."]}, "run_times": {"this_property": ["Our DFT code, r²SCAN single point with density of states, 2 runs (19 atoms, 6×6×6 k-mesh, 10×10×10 k-mesh for the density of states): 52 to 76 s each on 16 vCPUs (Intel Xeon).", "Of these, the runs added for the analysis of the shells (methods run: r²SCAN) used 14 vCPU-minutes.", "Of these, the runs added for the analysis of the Fermi level (methods run: r²SCAN) used 20 vCPU-minutes.", "A calculation may also rest on runs that weren't added for it."]}}